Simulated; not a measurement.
{"formula": "HfPdSn", "space_group": "F-43m", "property": "relaxed structure and ground state", "method": {"name": "HSEsol", "program": "dft", "in_general": "The crystal is relaxed with density functional theory in a plane-wave PAW code, using HSEsol, a hybrid of PBEsol with a quarter of exact exchange at short range, with spin. DFT starts from a learned potential's guess (PET-MAD or PET-OMat) where that lies near the starting structure, and from the starting structure too where the guess goes far. A few collinear magnetic orders are tried wherever a moment survives, and the relaxation keeps the starting symmetry unless such an order lowers it. All this is at 0 K, for perfectly ordered crystals, without zero-point energy, spin–orbit coupling, a Hubbard U or long-range dispersion forces. Here r²SCAN relaxes each crystal first and searches its magnetic orders. HSEsol then relaxes it again on a coarser k-mesh, and its energy is corrected to the usual mesh by the change that r²SCAN shows between the two. In HSE06, where we tested it, that leaves an error of about 2 meV per atom in an insulator, and up to 20 in a metal. Where both functionals give a crystal no moments and a gap of over 0.15 eV, and r²SCAN shows that the coarser mesh displaces its structure, that is corrected in the same way.", "caveats": ["HSEsol keeps HSE06's screening length, which HSE06's authors chose partly by its agreement with 13 solids' measured band gaps, and this crystal may have been among them."]}, "structure": {"cell": {"a": 6.266}, "sites": [["Hf", "4a", 0, 0, 0], ["Pd", "4c", 0.25, 0.25, 0.25], ["Sn", "4b", 0.5, 0.5, 0.5]], "relaxed_in": "HSEsol", "starting_structure": "a measured one from the Crystallography Open Database", "before_relaxation": {"space_group": "F-43m", "cell": {"a": 6.299}, "sites": [["Hf", "4a", 0, 0, 0], ["Pd", "4c", 0.25, 0.25, 0.25], ["Sn", "4b", 0.5, 0.5, 0.5]]}}, "values": {"volume_Å3_per_atom": 20.5, "density_g_per_cm3": 10.9, "formation_energy_eV_per_atom": -0.904, "band_gap_eV": 0.6, "least_direct_gap_eV": 1.76, "magnetic_order": "none"}, "measured": ["Measured at an unlisted temperature: a = 6.299 Å (Marazza et al., Journal of the Less-Common Metals 39, 341, 1975; COD 1527754). The relaxed volume is 1.6% smaller."], "notes_on_the_results": {"notes": ["Relaxed HfPdSn: space group F-43m, 3 atoms in the primitive cell, 20.50 Å³ per atom, 10.90 g/cm³", "Neighbours: Hf has 4 Pd at 2.71 Å and 6 Sn at 3.13 Å. Pd has 4 Hf at 2.71 Å and 4 Sn at 2.71 Å. Sn has 4 Pd at 2.71 Å and 6 Hf at 3.13 Å.", "Formation energy: −0.904 eV per atom, from hcp Hf (space group P6_3/mmc), fcc Pd (space group Fm-3m, ferromagnetic in the lowest state that our search found in HSEsol, unlike the real metal) and grey Sn (space group Fd-3m).", "Magnetism: no moments. No lower state with moments came from a search in r²SCAN, or from a start with high spins in HSEsol.", "r²SCAN had relaxed the crystal to 21.07 Å³ per atom.", "Band gap (HSEsol): 0.60 eV, indirect, from Γ to X. The least direct gap is 1.76 eV, at X. On this structure r²SCAN's gap is 0.50 eV, and its least direct gap is 1.57 eV."]}, "run_times": {"this_calculation": ["r²SCAN single point, 5 runs (3 atoms): from 2 s (5×5×5 k-mesh) to 3 s (864 k-points) on 4 vCPUs (AMD EPYC), summing to 14 s.", "r²SCAN relaxation (3 atoms, 7×7×7 k-mesh, 4 steps): 4 s on 4 vCPUs (AMD EPYC).", "HSEsol single point, 3 runs (3 atoms, 5×5×5 k-mesh): from 11 s to 14 s (spin-polarised) on 16 vCPUs, summing to 37 s.", "HSEsol relaxation (3 atoms, 5×5×5 k-mesh, 5 steps): 27 s on 16 vCPUs (AMD EPYC).", "r²SCAN single point with band energies, 3 runs (3 atoms, 7×7×7 k-mesh): from 3 s (bands at 12 k-points) to 4 s (bands at 72 k-points) on 4 vCPUs (AMD EPYC), summing to 10 s.", "HSEsol single point with band energies (3 atoms, 6×6×6 k-mesh, bands at 1 k-point): 13 s on 16 vCPUs (Intel Xeon).", "Together these used 22 vCPU-minutes."]}}